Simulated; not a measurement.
{"formula": "B13C2", "space_group": "R-3m", "property": "vacancy", "of": {"defect": "C vacancy", "charge": 0}, "method": {"name": "r²SCAN supercell, relaxed in a fixed cell", "program": "dft", "known_error": "In 25 pure metals the vacancy's energy was 0.3 eV from the measured one on average and up to 1.1 eV off; no alloy or metallic compound was checked, and of magnetic compounds only two oxides, whose O vacancies were 0.3 and 0.9 eV too high."}, "notes": ["It is in a supercell of 105 atoms that repeats every 9.5 Å.", "Its cell was run without spin, so no moment was looked for.", "In the compound the chemical potential of C is at most its element's, and wherever it is lower, the vacancy costs less by as much."], "structure": {"cell": {"a": 5.646, "c": 12.092}, "sites": [["B", "3a", 0, 0, 0], ["B", "18h", 0.1054, 0.8946, 0.3869], ["B", "18h", 0.1616, 0.8384, 0.1418], ["C", "6c", 0, 0, 0.1189]], "relaxed_in": "r²SCAN", "starting_structure": "a calculated one from the Materials Project"}, "values": {"formation_energy_with_its_atom_put_in_its_element_eV": 2.13, "the_same_with_no_atom_moved_eV": 3.4, "element_as": "graphite (space group P6_3/mmc)", "change_of_net_moment_muB": null}, "ground_state": {"method": "r²SCAN", "program": "dft", "energy_above_hull_meV_per_atom": 0, "magnetic_order": "none"}, "notes_on_the_results": {"notes": ["Relaxing moves the nearest atoms: 4 B by between 0.43 Å inwards and 0.05 Å outwards.", "A learned potential (PET-OMat) gave DFT its first guess, and found no other low minimum by pushing the atoms around this vacancy. From the undistorted crystal, DFT reached the same energy."]}, "run_times": {"this_property": ["The learned potential PET-OMat, relaxations of a supercell with a vacancy (104 atoms, 1 defect position): 1.8 min on 16 vCPUs (Intel Xeon).", "r²SCAN relaxation in a fixed cell, 3 runs (3×3×3 k-mesh): from 2.6 min (104 atoms, 5 steps) to 5.4 min (105 atoms, 5 steps) on 16 vCPUs (AMD EPYC), summing to 12 min.", "r²SCAN single point, 3 runs: from 10 s (104 atoms, 3×3×3 k-mesh) to 49 s (104 atoms, 176 k-points) on 16 vCPUs (AMD EPYC), summing to 71 s.", "r²SCAN single point (15 atoms, 189 k-points): 16 s on 4 vCPUs (AMD EPYC).", "Together these used 3.9 vCPU-hours.", "Its runs, timed or not, include those on the perfect crystal, but not any shared ones behind its element's energy."]}}